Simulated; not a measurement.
{"series": "Core levels after a step on α-cristobalite SiO₂(101) with 4.9 single silanols per nm²: first GaL₃ binds at O–H and loses L as HL; and in this step H₂O replaces the grafted group's L with OH, releasing HL", "what_changes": "the ligand L", "about": "These values are gathered from the members' own records, and the series may have further members that aren't given here. A pair of members is compared in the methods that have both. The methods disagree on it if two put it in opposite orders, each by more than any stated margin, and it's otherwise too close to tell if one is within that margin. Signs are counted likewise. A percentage is null where the mean size is within the margin. Agreement between methods doesn't show that they're right.", "quantities": [{"quantity": "Ga 2p3/2 binding energy from the clean face's vacuum level, in eV", "methods_and_checks": ["Plane-wave PAW DFT in VASP 6.6.1, as the difference of total energies with and without a core hole, corrected on a surface for the hole's periodic images. Each functional takes the same structure, which r²SCAN+rVV10 in our DFT code relaxed, mostly from a learned potential's proposal. Each element's binding energies are tied to one measured line, so the functionals' agreement on their size shows little, and it's their changes between members that test them. The runs have a frozen core, and on our test molecules r²SCAN's 2p shifts of Al, Si, P and S were on average 6 to 7% larger than all-electron PySCF's, by up to 0.6 eV, and some metals' were off by as large a share or more. A small shift whose initial- and final-state parts nearly cancel can be off by a larger one. A member with unlike atoms of an element gives the sort that its note names. Unless the quantity names an element, that atom can be of another element from one member to the next, as the one that binds comes first. Outside metals each face has its own zero, its vacuum level, so a change of binding energy between faces includes that of their potentials, and spectra wouldn't show it as it stands. Members can differ in their site and coverage, and their own records have the known errors."], "members": [{"member": "Et", "note": "2p3/2 of Ga in C2H6GaO, bonded to O and C, and to 2 O of the surface; its sort is unchecked against measurements", "r²SCAN": 1123.51, "HSE06": 1123.59, "PBEsol": 1123.34}, {"member": "Me", "note": "2p3/2 of Ga in CH4GaO, bonded to O and C, and to 2 O of the surface; its sort is unchecked against measurements", "r²SCAN": 1123.65, "HSE06": 1123.73, "PBEsol": 1123.49}], "agreement": {"margin": 0.1, "all methods": {"on_each_member's_sign": {"agree": 2, "disagree": 0}, "on_each_pair's_order": {"agree": 1, "disagree": 0}}, "HSE06 against r²SCAN": {"on_each_member's_sign": {"agree": 2, "disagree": 0}, "on_each_pair's_order": {"agree": 1, "disagree": 0}, "mean_difference": 0.08, "mean_absolute_difference_as_percent_of_the_mean_size": 0.0, "mean_absolute_difference_in_changes_between_members_as_percent_of_their_mean_size": 0.0}, "PBEsol against r²SCAN": {"on_each_member's_sign": {"agree": 2, "disagree": 0}, "on_each_pair's_order": {"agree": 1, "disagree": 0}, "mean_difference": -0.165, "mean_absolute_difference_as_percent_of_the_mean_size": 0.0, "mean_absolute_difference_in_changes_between_members_as_percent_of_their_mean_size": 7.1}}}, {"quantity": "O 1s binding energy from the clean face's vacuum level, in eV", "methods_and_checks": ["Plane-wave PAW DFT in VASP 6.6.1, as the difference of total energies with and without a core hole, corrected on a surface for the hole's periodic images. Each functional takes the same structure, which r²SCAN+rVV10 in our DFT code relaxed, mostly from a learned potential's proposal. Each element's binding energies are tied to one measured line, so the functionals' agreement on their size shows little, and it's their changes between members that test them. The runs have a frozen core, and on our test molecules r²SCAN's 2p shifts of Al, Si, P and S were on average 6 to 7% larger than all-electron PySCF's, by up to 0.6 eV, and some metals' were off by as large a share or more. A small shift whose initial- and final-state parts nearly cancel can be off by a larger one. A member with unlike atoms of an element gives the sort that its note names. Unless the quantity names an element, that atom can be of another element from one member to the next, as the one that binds comes first. Outside metals each face has its own zero, its vacuum level, so a change of binding energy between faces includes that of their potentials, and spectra wouldn't show it as it stands. Members can differ in their site and coverage, and their own records have the known errors."], "members": [{"member": "Et", "note": "1s of O in C2H6GaO, bonded to H and Ga; its sort is unchecked against measurements", "r²SCAN": 537.64, "HSE06": 537.61, "PBEsol": 537.68}, {"member": "Me", "note": "1s of O in CH4GaO, bonded to H and Ga; its sort is unchecked against measurements", "r²SCAN": 537.7, "HSE06": 537.67, "PBEsol": 537.75}], "agreement": {"margin": 0.1, "all methods": {"on_each_member's_sign": {"agree": 2, "disagree": 0}, "on_each_pair's_order": {"agree": 0, "disagree": 0, "too_close_to_tell": 1}}, "HSE06 against r²SCAN": {"on_each_member's_sign": {"agree": 2, "disagree": 0}, "on_each_pair's_order": {"agree": 0, "disagree": 0, "too_close_to_tell": 1}, "mean_difference": -0.03, "mean_absolute_difference_as_percent_of_the_mean_size": 0.0, "mean_absolute_difference_in_changes_between_members_as_percent_of_their_mean_size": null}, "PBEsol against r²SCAN": {"on_each_member's_sign": {"agree": 2, "disagree": 0}, "on_each_pair's_order": {"agree": 0, "disagree": 0, "too_close_to_tell": 1}, "mean_difference": 0.045, "mean_absolute_difference_as_percent_of_the_mean_size": 0.0, "mean_absolute_difference_in_changes_between_members_as_percent_of_their_mean_size": null}}}, {"quantity": "C 1s binding energy from the clean face's vacuum level, in eV", "methods_and_checks": ["Plane-wave PAW DFT in VASP 6.6.1, as the difference of total energies with and without a core hole, corrected on a surface for the hole's periodic images. Each functional takes the same structure, which r²SCAN+rVV10 in our DFT code relaxed, mostly from a learned potential's proposal. Each element's binding energies are tied to one measured line, so the functionals' agreement on their size shows little, and it's their changes between members that test them. The runs have a frozen core, and on our test molecules r²SCAN's 2p shifts of Al, Si, P and S were on average 6 to 7% larger than all-electron PySCF's, by up to 0.6 eV, and some metals' were off by as large a share or more. A small shift whose initial- and final-state parts nearly cancel can be off by a larger one. A member with unlike atoms of an element gives the sort that its note names. Unless the quantity names an element, that atom can be of another element from one member to the next, as the one that binds comes first. Outside metals each face has its own zero, its vacuum level, so a change of binding energy between faces includes that of their potentials, and spectra wouldn't show it as it stands. Members can differ in their site and coverage, and their own records have the known errors."], "members": [{"member": "Et", "note": "1s of C in C2H6GaO, bonded to 2 H, C and Ga; its sort is unchecked against measurements", "r²SCAN": 289.98, "HSE06": 290.02, "PBEsol": 290.08}, {"member": "Me", "note": "1s of C in CH4GaO, bonded to 3 H and Ga; its sort is unchecked against measurements", "r²SCAN": 290.01, "HSE06": 290.04, "PBEsol": 290.08}], "agreement": {"margin": 0.1, "all methods": {"on_each_member's_sign": {"agree": 2, "disagree": 0}, "on_each_pair's_order": {"agree": 0, "disagree": 0, "too_close_to_tell": 1}}, "HSE06 against r²SCAN": {"on_each_member's_sign": {"agree": 2, "disagree": 0}, "on_each_pair's_order": {"agree": 0, "disagree": 0, "too_close_to_tell": 1}, "mean_difference": 0.035, "mean_absolute_difference_as_percent_of_the_mean_size": 0.0, "mean_absolute_difference_in_changes_between_members_as_percent_of_their_mean_size": null}, "PBEsol against r²SCAN": {"on_each_member's_sign": {"agree": 2, "disagree": 0}, "on_each_pair's_order": {"agree": 0, "disagree": 0, "too_close_to_tell": 1}, "mean_difference": 0.085, "mean_absolute_difference_as_percent_of_the_mean_size": 0.0, "mean_absolute_difference_in_changes_between_members_as_percent_of_their_mean_size": null}}}, {"quantity": "shift from the substrate's own line, of a surface atom that the species has changed, in eV", "methods_and_checks": ["Plane-wave PAW DFT in VASP 6.6.1, as the difference of total energies with and without a core hole, corrected on a surface for the hole's periodic images. Each functional takes the same structure, which r²SCAN+rVV10 in our DFT code relaxed, mostly from a learned potential's proposal. Each element's binding energies are tied to one measured line, so the functionals' agreement on their size shows little, and it's their changes between members that test them. The runs have a frozen core, and on our test molecules r²SCAN's 2p shifts of Al, Si, P and S were on average 6 to 7% larger than all-electron PySCF's, by up to 0.6 eV, and some metals' were off by as large a share or more. A small shift whose initial- and final-state parts nearly cancel can be off by a larger one. A member with unlike atoms of an element gives the sort that its note names. Unless the quantity names an element, that atom can be of another element from one member to the next, as the one that binds comes first. Outside metals each face has its own zero, its vacuum level, so a change of binding energy between faces includes that of their potentials, and spectra wouldn't show it as it stands. Members can differ in their site and coverage, and their own records have the known errors."], "members": [{"member": "Et", "note": "1s of surface O bonded to Si, and to Ga of the species; its sort is unchecked against measurements", "r²SCAN": -1.34, "HSE06": -1.36, "PBEsol": -1.26}, {"member": "Me", "note": "1s of surface O bonded to Si, and to Ga of the species; its sort is unchecked against measurements", "r²SCAN": -1.27, "HSE06": -1.28, "PBEsol": -1.19}], "agreement": {"margin": 0.1, "all methods": {"on_each_member's_sign": {"agree": 2, "disagree": 0}, "on_each_pair's_order": {"agree": 0, "disagree": 0, "too_close_to_tell": 1}}, "HSE06 against r²SCAN": {"on_each_member's_sign": {"agree": 2, "disagree": 0}, "on_each_pair's_order": {"agree": 0, "disagree": 0, "too_close_to_tell": 1}, "mean_difference": -0.015, "mean_absolute_difference_as_percent_of_the_mean_size": 1.1, "mean_absolute_difference_in_changes_between_members_as_percent_of_their_mean_size": null}, "PBEsol against r²SCAN": {"on_each_member's_sign": {"agree": 2, "disagree": 0}, "on_each_pair's_order": {"agree": 0, "disagree": 0, "too_close_to_tell": 1}, "mean_difference": 0.08, "mean_absolute_difference_as_percent_of_the_mean_size": 6.1, "mean_absolute_difference_in_changes_between_members_as_percent_of_their_mean_size": null}}}]}